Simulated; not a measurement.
{"formula": "Li3Au5", "space_group": "Cmmm", "property": "optical response and colour of a metal", "method": {"name": "r²SCAN", "program": "dft", "known_error": "In our tests on 21 metals, its reflectance near 633 nm missed the measured one by 4 percentage points in the median, but by 19 to 28 in copper, TiN and AuAl₂, and in an earlier test by 38 in VN."}, "notes": ["The spectrum is that of independent particles, without local fields or spin–orbit coupling. The free electrons' damping isn't calculated, but taken as 0.1 eV. The transitions between bands are smeared by 0.1 eV, and their lifetimes, which would smooth peaks and dips, are left out.", "A reflectance is a flat surface's at normal incidence, and the colour is that of its mirror reflection in daylight. They and ε are means over polarisations. The film is free-standing and has that mean ε, and the sunlight is AM1.5G. The sphere is far smaller than the wavelength, and a value for a range is a mean over photon energy.", "r²SCAN puts the filled d bands of Au too high, so any transitions from them begin too low, in a true metal by some tenths of an eV.", "The lowest plasmon is taken as the first energy at which ε₁ rises through zero with an ε₂ under 2, or under 5 if that zero is sharp."], "structure": {"cell": {"a": 7.407, "b": 8.158, "c": 4.15}, "sites": [["Li", "2a", 0, 0, 0], ["Li", "4j", 0, 0.2724, 0.5], ["Au", "2b", 0.5, 0, 0], ["Au", "4e", 0.25, 0.25, 0], ["Au", "4h", 0.2155, 0, 0.5]], "relaxed_in": "r²SCAN", "starting_structure": "a calculated one from the Open Quantum Materials Database"}, "values": {"unscreened_plasma_energy_of_free_electrons_eV": 6.12, "least_unscreened_plasma_energy_over_polarisations_eV": 5.57, "polarisation_of_plasmon_and_onset": "along c", "lowest_plasmon_eV": null, "interband_onset_eV": null, "reflectance_percent": {"450 nm": 58, "550 nm": 69, "633 nm": 79, "650 nm": 80}, "permittivity_at_633_nm": {"ε1": -15, "ε2": 9.0}, "interband_ε2": {"0.5 eV": 106, "0.75 eV": 71, "1 eV": 45, "1.25 eV": 28, "1.5 eV": 15, "2 eV": 8.2, "3 eV": 7.1, "5 eV": 4.3}, "plasmonic_quality_−ε1/ε2_at_633_nm": 1.7, "colour_CIELAB": {"L*": 87, "a*": 3, "b*": 10, "C*": 11}, "sunlight_absorbed_by_an_opaque_piece_percent": 24, "daylight_through_a_10_nm_film_percent": 38, "width_of_hyperbolic_range_eV": 0.0, "absorption_of_a_small_sphere_in_water_um2_per_um3": {"400 to 700 nm": 25, "700 to 1350 nm": 2.5}, "mean_interband_ε2_from_800_to_2500_nm": 49}, "ground_state": {"method": "r²SCAN", "program": "dft", "energy_above_hull_meV_per_atom": 0, "magnetic_order": "none"}, "notes_on_the_results": {"notes": ["The free electrons' plasma energy is 6.12 eV (6.4 along a, 5.6 along b and 6.4 along c). The plasmon is given for light polarised along c, where the crystal conducts best. That polarisation's ε₁ first rises through zero at 7.78 eV, but with an ε₂ of 2.2 that is too damped to count as a plasmon. With such a loss a zero counts only if its width is under a fifth of its energy, and this one's width is more than that energy. That polarisation has no plasmon up to 23 eV.", "For light polarised along c, the ε₂ of the transitions between bands is already over 1 at 0.3 eV, the lowest energy that is looked at, so no onset is given.", "At 633 nm, depending on the polarisation, it reflects 76% along a, 82% along b and 78% along c, a contrast of 6 points.", "The absorption of a small sphere of it in water has no strong, clear peak between 0.5 and 5 eV, but rises to 104 μm² per μm³ by 5 eV. The sphere's plasmon needs ε₁ near −3.5 and a small ε₂.", "From 7.79 eV to 8 eV, the highest that is looked at, ε₁ is negative for one polarisation and positive for another. But to count as hyperbolic it has to be larger in size than ε₂ in both, and no such range is 0.05 eV wide. Within that stretch it comes nearest at 7.96 eV, where ε is 0.00 + 2.1i along a, −0.03 + 2.0i along b and 0.03 + 2.1i along c."]}, "run_times": {"this_property": ["r²SCAN single point with independent-particle optics (8 atoms, 512 k-points, 93 bands, k·p interpolation between the k-points): 91 s on 4 vCPUs (Intel Xeon)."]}}